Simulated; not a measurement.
{"formula": "Ge", "space_group": "Fd-3m", "property": "sound speeds, the Debye temperature, and rough estimates of the thermal conductivity", "method": {"name": "Christoffel's equation for sound, starting from the crystal as relaxed in MS2", "program": "VASP 6.6.1", "run_in": "MS2", "by_quantity": ["Debye temperature, longitudinal speed of sound, transverse speed of sound: MS2, from the elastic constants"], "in_general": "The elastic constants, from strained cells in the ground state's own method, give the speeds and the Debye temperature. Cahill's model gives the conductivity of a glass, and Slack's formula a rough one for the crystal, with no scattering calculated and the anharmonicity guessed from Poisson's ratio. In our test on 51 measured crystals, with r²SCAN's elastic constants, Slack's was typically off by a factor of 2.6, either way. The ground state's own program gives the stresses. Our own scripts fit the elastic constants to them, and apply the published formulas."}, "structure": {"origin_choice": 2, "cell": {"a": 5.638}, "sites": [["Ge", "8a", 0.125, 0.125, 0.125]], "relaxed_in": "MS2", "starting_structure": "a measured one from the Crystallography Open Database"}, "values": {"longitudinal_sound_speed_of_a_polycrystal_in_km/s": 5.24, "shear_sound_speed_of_a_polycrystal_in_km/s": 3.19, "Debye_mean_of_the_sound_speeds_in_km/s": 3.51, "highest_sound_speed_in_any_direction_in_km/s": 5.52, "lowest_sound_speed_in_any_direction_in_km/s": 2.75, "acoustic_impedance_of_a_polycrystal_in_MRayl": 28.2, "Debye_temperature_from_the_elastic_constants_in_K": 371, "least_lattice_thermal_conductivity_at_300_K_by_Cahill's_model_in_W/(m_K)": 0.74, "lattice_thermal_conductivity_at_300_K_by_Slack's_formula_in_W/(m_K)": 42.5}, "notes_on_the_results": {"notes": ["Sound, from the elastic constants by VASP's MS2: in a polycrystal 5.24 km/s lengthwise and 3.19 in shear, from a bulk modulus of 74.4 GPa, a shear modulus of 54.9 GPa and a density of 5.38 g/cm³. Its acoustic impedance is 28.2 MRayl.", "The three waves' speeds in km/s are 4.89, 3.54 and 3.54 along a. Over all directions they range from 2.75 to 5.52.", "Debye temperature: 371 K, from a mean speed of 3.51 km/s, which is over the single crystal's directions and weights the slowest waves most.", "Cahill's model gives 0.74 W/(m K) at 300 K for the conductivity that its lattice would have as a glass, which is roughly the least that it could have.", "Slack's formula gives 43 W/(m K) at 300 K, for 2 atoms in the primitive cell and a Grüneisen parameter of 1.30, which is only guessed from Poisson's ratio, 0.20. No scattering of phonons was calculated."]}, "run_times": {"this_calculation": ["The learned potential PET-OMat, finite-difference Hessian to precondition DFT's relaxation, 2 runs (2 atoms): 10 to 11 s each on 4 vCPUs (Intel Xeon).", "VASP, MS2 relaxation in a fixed cell for the elastic constants, 2 runs (2 atoms, 11×11×11 k-mesh): 1.9 min (2 steps) and 2.6 min (3 steps) on 16 vCPUs.", "Together these used 73 vCPU-minutes."]}}